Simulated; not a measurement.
{"formula": "BaAgInGe2", "space_group": "I-4m2", "property": "Bader charges", "method": {"name": "r²SCAN, with Bader's analysis of the density", "program": "our DFT code", "known_error": "In our tests on over 100 crystals, our DFT code's and VASP's mean charges of an element differed by 0.01 e in the median, and by about 0.3 e at most, in perchlorates, where our DFT code's match a calculation with all the electrons."}, "notes": ["A Bader charge is not an oxidation state: in a salt it's usually smaller, and in an alloy it also counts how the atoms share the space.", "Our own script averages the atoms' charges, and gives any maximum of the density on a bond between two like atoms of a non-metal or metalloid to those atoms.", "Electrons between the atoms, as in an electride, count as an atom's unless the density has a maximum there."], "structure": {"cell": {"a": 4.714, "c": 11.072}, "sites": [["Ba", "2a", 0, 0, 0], ["Ag", "2c", 0, 0.5, 0.25], ["In", "2d", 0, 0.5, 0.75], ["Ge", "4e", 0, 0, 0.3858]], "relaxed_in": "r²SCAN", "starting_structure": "a calculated one from the Alexandria database"}, "values": {"mean_charges_e": {"Ba": 1.26, "Ag": -0.26, "In": 0.23, "Ge": -0.62}, "mean_basin_volumes_Å3": {"Ba": 26.9, "Ag": 22.9, "In": 23.4, "Ge": 24.9}}, "ground_state": {"method": "r²SCAN", "program": "our DFT code", "energy_above_hull_meV_per_atom": 36, "magnetic_order": "none"}, "run_times": {"this_property": ["Our DFT code, r²SCAN single point with Bader charges (5 atoms, 864 k-points): 26 s on 4 vCPUs (AMD EPYC)."]}}